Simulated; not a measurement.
{"formula": "Ba3CaIrO6", "space_group": "R-3c", "property": "Mössbauer parameters", "of": {"nucleus": "193Ir"}, "method": {"name": "r²SCAN", "program": "dft", "known_error": "These runs use the DFT code's usual PAW data, as the ground state did."}, "notes": ["The hyperfine field rests on the calculated magnetic order, leaves out its orbital and dipolar parts, which can be as large, and isn't given as a value. It has hardly been tested at this nucleus, and may be several times off.", "Spin–orbit coupling is left out, which can move the gradients at and beside Ir. In our tests it moved some heavy elements' by next to nothing, and Bi's in Bi₂Se₃ by over half.", "The gradients are those of the magnetic state, whose order, uneven filling of the orbitals or slight distortion can give a site a gradient or an asymmetry that the structure's symmetry forbids.", "The gradient at Ir depends on how its open d shell is filled, which spin–orbit coupling, left out here, can change. In our tests on four salts of Fe with nearly degenerate d orbitals, the splittings were mostly 1.6 to 3 times too large.", "The remaining notes are on the crystal's structure and ground state.", "The magnetic orders were compared without spin–orbit coupling, which is strong on Ir, and can change which is lowest.", "r²SCAN can choose the wrong magnetic order, or give one to a crystal that really has none."], "caution": "The crystal's structure or ground state is in some doubt; see the notes after the results.", "structure": {"cell": {"a": 10.253, "c": 11.741}, "sites": [["Ba", "18e", 0.3623, 0, 0.25], ["Ca", "6a", 0, 0, 0.25], ["Ir", "6b", 0, 0, 0], ["O", "36f", 0.0183, 0.168, 0.3939]], "relaxed_in": "r²SCAN", "starting_structure": "a guess, made by putting other elements into another crystal's structure, and relaxing or resizing it with learned potentials"}, "values": {"sites": {"Ir": {"isomer_shift_mm_per_s": -0.94, "quadrupole_splitting_mm_per_s": -4.35, "Vzz_1e21_V_per_m2": -28.2, "asymmetry": 0.12, "Vzz_axis": "at 77° to its shortest bond (to O)", "contact_hyperfine_field_T": null}}}, "ground_state": {"method": "r²SCAN", "program": "dft", "energy_above_hull_meV_per_atom": 0, "magnetic_order": "ferromagnetic", "kind_of_order_is_decided_in_this_method": false}, "notes_on_the_results": {"notes": ["The parameters are for atoms at rest. Velocities are for the γ ray of 73 keV. The splitting has the sign of eQVzz, for the ground level's tabulated quadrupole moment Q of +751 mb (Stone, IAEA, INDC(NDS)-0833, 2021).", "At Ir the calculation gives a contact hyperfine field of −29.4 T, counted as positive along the crystal's net spin moment.", "By Löwdin's projections in the DFT code, Ir's d orbitals hold 7.06 electrons, and dxy + dx²−y² − (dxz + dyz)/2 − dz² is −0.48, with z along the axis of Vzz. These counts move charge from anions to cations, so they compare only between sites with like neighbours, and to about 0.03 electron. A positive imbalance makes Vzz more positive, but uneven p orbitals, which aren't counted, often outweigh it.", "The isomer shift is against Ir metal, from the density at the nucleus by a straight line that is fitted to the measured shifts of 7 sites. So few sites make the known error itself unsure, and five of them are complex ions, which we calculated in salts of our own choice.", "The remaining notes are on the crystal's structure and ground state.", "The magnetic order is undecided, since the lowest states are too close to rank with confidence.", "A distortion to a lower symmetry strains the crystal by up to 0.7% and shifts atoms by up to 0.04 Å, which is averaged out in the structure that is given.", "Without a U, the gap in r²SCAN of a compound with moments on an open d shell can be several times too narrow.", "We don't give the band gap with spin–orbit coupling, which is in doubt."]}, "run_times": {"this_property": ["r²SCAN single point with electric field gradients (22 atoms, 120 k-points, spin-polarised): 2.0 min on 4 vCPUs (Intel Xeon).", "r²SCAN single point (22 atoms, 120 k-points, spin-polarised): 48 s on 16 vCPUs (AMD EPYC).", "Together these used 21 vCPU-minutes."]}}